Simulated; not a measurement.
{"formula": "Zr10AlSnSb4", "space_group": "I422", "property": "Mössbauer parameters", "of": {"nucleus": "119Sn"}, "method": {"name": "r²SCAN", "program": "dft", "known_error": "In our tests its isomer shifts missed 27 measured ones by 0.12 mm/s on average, and its splittings were typically a quarter off, and too large for tin(II)."}, "notes": ["The parameters are for atoms at rest. Velocities are for the γ ray of 23.87 keV. The splitting has the sign of eQVzz, for the excited level's tabulated quadrupole moment Q of −132 mb (Stone, IAEA, INDC(NDS)-0833, 2021).", "The isomer shift is against CaSnO₃ or SnO₂, from the density at the nucleus by a straight line that is fitted to the measured shifts of 27 sites. How well it ranks similar crystals hasn't been tested.", "Spin–orbit coupling is left out, which can move the gradients at and beside Sn and Sb. In our tests it moved some heavy elements' by next to nothing, and Bi's in Bi₂Se₃ by over half."], "values": {"sites": {"Sn": {"isomer_shift_mm_per_s": 1.61, "quadrupole_splitting_mm_per_s": -0.59, "Vzz_1e21_V_per_m2": 7.18, "asymmetry": 0, "Vzz_axis": "along c (towards a neighbouring Al)"}}}, "structure": {"cell": {"a": 11.191, "c": 5.595}, "sites": [["Zr", "4c", 0, 0.5, 0], ["Zr", "16k", 0.077, 0.2179, 0.2425], ["Al", "2a", 0, 0, 0], ["Sn", "2b", 0, 0, 0.5], ["Sb", "8j", 0.1631, 0.6631, 0.25]], "relaxed_in": "r²SCAN", "starting_structure": "a calculated one, made by putting other elements into a structure from the Materials Project or the Crystallography Open Database and relaxing it with the learned potential PET-OMat"}, "ground_state": {"method": "r²SCAN", "program": "dft", "energy_above_hull_meV_per_atom": 0, "magnetic_order": "none"}, "notes_on_the_results": {"notes": ["By Löwdin's projections, Sn's valence shell holds 1.23 s and 3.15 p electrons, of which the p orbital along the axis of Vzz holds 0.93 electrons, and the two across it 1.11 each on average. These counts move charge from anions to cations, so they compare only between sites with like neighbours, and to about 0.03 electron. In our tests an imbalance of under 0.2 electron followed the gradient poorly. In a few test crystals an s electron was worth about +3.6 mm/s of shift, and a p electron −0.4."]}, "run_times": {"this_property": ["r²SCAN single point with electric field gradients, 2 runs (16 atoms): 16 s (320 k-points) and 27 s (648 k-points) on 16 vCPUs (AMD EPYC).", "r²SCAN single point (16 atoms, 320 k-points): 26 s on 16 vCPUs (AMD EPYC).", "Together these used 18 vCPU-minutes."]}}